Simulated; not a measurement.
{"formula": "C10H10N2", "space_group": "P2_1", "property": "Bader charges", "method": {"name": "r²SCAN+rVV10, with Bader's analysis of the density", "program": "our DFT code", "known_error": "In our tests on over 100 crystals, our DFT code's and VASP's mean charges of an element differed by 0.01 e in the median, and by about 0.3 e at most, in perchlorates, where our DFT code's match a calculation with all the electrons."}, "notes": ["Sites are numbered by element in the order of the structure's list, and are given only where an element's atoms differ by 0.05 e or more.", "A Bader charge is not an oxidation state: in a salt it's usually smaller, and in an alloy it also counts how the atoms share the space.", "Our own script averages the atoms' charges, and gives any maximum of the density on a bond between two like atoms of a non-metal or metalloid to those atoms.", "The remaining notes are on the crystal's structure and ground state.", "In a crystal of molecules, the gap in r²SCAN+rVV10 was typically 35 to 45% narrower than by G₀W₀ in our tests."], "structure": {"cell": {"a": 5.416, "b": 8.501, "c": 8.684, "beta": 90.81}, "sites": [["C", "2a", 0.0208, 0, 0.4912], ["C", "2a", 0.05, 0.5423, 0.2359], ["C", "2a", 0.0947, 0.0691, 0.6328], ["C", "2a", 0.1383, 0.9628, 0.202], ["C", "2a", 0.164, 0.0227, 0.3644], ["C", "2a", 0.312, 0.1586, 0.6426], ["C", "2a", 0.3145, 0.0714, 0.115], ["C", "2a", 0.3322, 0.7436, 0.802], ["C", "2a", 0.3812, 0.1145, 0.3745], ["C", "2a", 0.4561, 0.1834, 0.5141], ["H", "2a", 0.0496, 0.4662, 0.8442], ["H", "2a", 0.1473, 0.4309, 0.5151], ["H", "2a", 0.2022, 0.8405, 0.196], ["H", "2a", 0.1826, 0.7453, 0.7167], ["H", "2a", 0.2166, 0.1753, 0.0697], ["H", "2a", 0.2538, 0.7182, 0.9143], ["H", "2a", 0.3663, 0.2101, 0.7522], ["H", "2a", 0.4112, 0.0145, 0.021], ["H", "2a", 0.3792, 0.7554, 0.4779], ["H", "2a", 0.421, 0.8595, 0.8049], ["N", "2a", 0.1714, 0.5168, 0.1295], ["N", "2a", 0.4927, 0.1216, 0.2348]], "relaxed_in": "r²SCAN+rVV10", "starting_structure": "a measured one from the Crystallography Open Database"}, "values": {"mean_charges_e": {"C": 0.2, "H": 0.05, "N": -1.27}, "charges_of_unlike_sites_e": {"C1": -0.02, "C2": 0.89, "C3": 0.09, "C4": 0.01, "C5": -0.02, "C6": -0.02, "C7": 0.33, "C8": 0.34, "C9": 0.44, "C10": -0.02, "H1": 0.07, "H2": 0.08, "H3": 0.03, "H4": 0.04, "H5": 0.02, "H6": 0.06, "H7": 0.07, "H8": 0.06, "H9": 0.07, "H10": 0.04, "N1": -1.32, "N2": -1.23}, "mean_basin_volumes_Å3": {"C": 9.8, "H": 6.6, "N": 17.2}}, "ground_state": {"method": "r²SCAN+rVV10", "program": "our DFT code", "energy_above_hull_meV_per_atom": 187, "magnetic_order": "none"}, "notes_on_the_results": {"notes": ["The remaining notes are on the crystal's structure and ground state.", "Its volume ends 6% smaller than in the measured structure from which it began. The calculation leaves out thermal and zero-point expansion."]}, "run_times": {"this_property": ["Our DFT code, r²SCAN+rVV10 single point with Bader charges (44 atoms, 90 k-points): 20 s on 16 vCPUs (Intel Xeon)."]}}